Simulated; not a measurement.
{"fragment": "SiH4", "formula": "SiH4", "covered_by": "acac*, 4 in the cell, or 2.6 a nm²", "abbreviations": {"acac": "acetylacetonate, C5H7O2"}, "face": "CoSi(100)", "about": "Part of a network of reactions for the thermal atomic layer deposition of CoSi on itself. The slab was cut from the crystal at rev-vdW-DF2's lattice (a = 4.419 Å), and is 7.5 Å thick, with its lowest 50% of atoms held and Co and Si outermost. In rev-vdW-DF2 it had the lowest surface energy, by only 1 to 3%, of 29 endings of 6 low-index faces that aren't polar, each in its smallest cell, at chemical potentials midway between those of the film's equilibria with its two neighbouring solids. In rev-vdW-DF2's tests of this slab with Cl, CO and an adatom, a finer k-mesh than the energies' moved an energy of adsorption by up to 0.008 eV (0.5%), a wider cell (where the site was the same) by 0.005 eV (0.3%), and more held layers by 0.01 eV (0.7%), where the percentages are of those energies' mean size. The clean slab has no moment in rev-vdW-DF2, but r²SCAN+rVV10 has a magnetic state that is 20 meV an atom lower, which isn't used.", "method": "Plane-wave PAW DFT in our DFT code. rev-vdW-DF2 made the structures and vibrations, from starts that learned potentials proposed, and r²SCAN+rVV10, optB88-vdW and RPBE are single points on those structures. optB88-vdW is close kin to rev-vdW-DF2, so their agreement shows little. RPBE has no dispersion, so it binds large fragments too weakly, to the slab and to each other. A star marks what is adsorbed. Energies are electronic, with no zero-point energy unless they say so. PET-MAD ran with D3 dispersion. The slab is Co64Si64, with its lowest 64 atoms held, in a cell of 1.56 nm² by 27.5 Å, with a dipole correction. Its k-mesh is 2×2 shifted for structures and 2×2 shifted for energies, which are extrapolated from a Gaussian smearing of 0.2 eV. Each energy had a search for lower electronic states. rev-vdW-DF2's also tested for a magnet, and the other methods have spin only where it found one. In a bond or a structure the slab's atoms are marked (s) and the layer's (l), and z is from the slab's highest atom under the layer alone. Atoms count as bonded within 1.22 times the sum of their covalent radii plus 0.1 Å, and hollows of different stacking aren't told apart. Wavenumbers are with the slab held still, so by the reduced mass the stretch of a bond to one of its atoms is too low, by up to about half where that atom is much the lighter. The layer is held still too, so the stretch of a heavy atom's bond to one of its light atoms can be several times too low. The layer's copies are spectators, and whatever the equation names is added to them. Every structure has that same count, which stay whole on the slab but are arranged anew, and its energy is taken against the layer alone, as its own search arranged it, which needn't be the lowest way. What is added can squeeze the spectators into the rest of a small cell, which can cost more than on a wide face at this coverage. Only a metal atom that is added, bare or in a complex, may bond to spectators, and not if one of its ligands is their like. Any other bond to one counts as another species, and so as another step. Whether such a layer would form, or last at a process's temperature, isn't tested here.", "the_layer_alone_in_rev-vdW-DF2": {"copies_by_their_bonds": {"C to 1 Co (×3); O to 1 Si (×2)": 1, "C to 1 Co (×2); O to 1 Si (×2)": 1, "C to 1 Co; C to 1 Co and 1 Si; O to 1 Si (×2)": 1, "O to 1 Co; O to 1 Si": 1}}, "known_errors": ["Against 9 binding energies of H, O and small molecules on Ru, Rh and Ir, derived from measurements, the mean absolute error was 0.33 eV (29% of the mean size) in rev-vdW-DF2, 0.49 (43%) in r²SCAN+rVV10, 0.33 (29%) in optB88-vdW and 0.29 (25%) in RPBE. In rev-vdW-DF2, all of them were too strong. RPBE's error is mostly that of NH₃ and two alkanes, which it binds too weakly or not at all. In rev-vdW-DF2, 7 differences between them of over 0.2 eV (0.61 on average) were 25% off, and 100% had the right sign. So rev-vdW-DF2 missed our pass mark (0.2 eV and 25%, with differences under 50% off and 85% right in sign). Trends between faces are barely tested. No measured case had a halogen, a precursor or a large ligand, or was on Mo or a compound.", "That check is of clean faces. Among spectators only two values were checked, water's binding among O on Ru and CO's barrier to burning among O on Rh (with 0.44 of a layer, against the measured 0.5), and the mean absolute error was 0.18 eV (20% of the mean size) in rev-vdW-DF2, 0.33 (37%) in r²SCAN+rVV10, 0.18 (21%) in optB88-vdW and 0.27 (30%) in RPBE. These are too few for a pass.", "A lower arrangement may exist. A fragment that is no step's reactant has seldom had such a start.", "Of 161 random states and tops on covered faces, a search twice as long from another seed found one lower by over 0.1 eV for 29 (18%), by 1.12 eV at most, and only a higher one for 25. It found one for 1 of the 2 that had none.", "In 14 random cases with no spin in the narrower cells, VASP's r²SCAN+rVV10 gave the saddles' heights over their two ends within 0.008 eV of this program's on average (1.0% of their mean size), and 0.04 eV at worst."], "search": "The learned potential PET-MAD relaxed 56 starts, and then 48 changes to the lowest. The starts brought the free molecule down onto the layer or into a hole in it, or took its poses from the clean face, so a lower form may lie behind a barrier. Some were set aside, as it broke up (1 start). Another learned potential relaxed the lowest again. DFT relaxed 5 of the proposed structures.", "reaction": "SiH4(g) → SiH4*", "its_energy_eV": {"covered": {"rev-vdW-DF2": -0.76, "r²SCAN+rVV10": -0.9, "optB88-vdW": -0.86, "RPBE": -0.27, "range": "0.63 eV, 90% of their mean size (0.14 eV without RPBE)", "signs": "agree"}, "clean": {"rev-vdW-DF2": -1.07, "r²SCAN+rVV10": -1.32, "optB88-vdW": -0.95, "RPBE": -0.51}}, "rise_from_the_clean_face_eV": {"rev-vdW-DF2": 0.31, "r²SCAN+rVV10": 0.42, "optB88-vdW": 0.09, "RPBE": 0.24, "range": "0.33 eV, 125% of their mean size (0.33 eV without RPBE)", "signs": "agree"}, "in_rev-vdW-DF2": {"bonded": "Si to 1 Co; H to 1 Co", "bonded_on_the_clean_face": "Si to 1 Co and 1 Si; H to 1 Co; H to 1 Si", "bonds_to_the_slab_Å": {"Si1–Co(s)": [2.34], "H5–Co(s)": [1.51]}, "own_bonds_Å": {"Si1–H2": 1.5, "Si1–H3": 1.5, "Si1–H4": 1.5, "Si1–H5": 1.83}, "bader_charge_e": -0.04, "bader_charges_e": {"Si1": 2.19, "H2": -0.66, "H3": -0.66, "H4": -0.64, "H5": -0.27}, "work_function_eV": {"the_layer_alone": 3.63, "with_it": 3.69}, "wavenumbers_cm-1": "97 117 206 229 359 521 566 784 883 923 942 1888 2086 2107 2116", "to_the_nearest_spectators_Å": ["H3–H(l) 2.24", "H2–H(l) 2.43", "Si1–O(l) 3.26"], "structure_Å": "Si1 0.00 0.00 2.14; H2 -1.06 0.02 3.20; H3 1.03 -0.95 2.67; H4 0.59 1.38 2.19; H5 -1.17 -1.07 1.23; Co(s) -0.59 -0.55 -0.06; H(l) 1.29 -3.16 2.87; H(l) -3.15 -1.21 3.31; O(l) -3.17 0.60 1.63"}, "notes": ["Some of the clean face's values are from a cell of another width."], "doubts": ["Some of these results are doubtful; see the notes after them."], "notes_on_the_results": {"doubts": ["On PET-MAD 7 of 32 starts of SiH4* on the clean face broke up, so it may split as it lands. Its state is only the lowest that stayed whole."]}, "run_times": ["a search for a fragment's layers with the learned potential PET-MAD (268 atoms): 9,609 s on 16 vCPUs (AMD EPYC).", "anneals by molecular dynamics, and relaxations with a learned potential, and not DFT (184 atoms): 136 s on one shared H100.", "relaxations with a learned potential, and not DFT, 2 runs (184 to 189 atoms): 2 to 5 s each on one shared H100.", "rev-vdW-DF2 relaxation of a slab in our DFT code, 9 runs (184 to 189 atoms): 394 to 1,068 s each on 16 vCPUs (AMD EPYC, Intel Xeon).", "rev-vdW-DF2 single point on a slab in our DFT code, with a search for lower electronic states, 6 runs (184 to 189 atoms): 63 to 2,833 s each on 16 vCPUs (AMD EPYC, Intel Xeon).", "a search for a fragment's poses with the learned potential PET-MAD (133 atoms): 581 s on 16 vCPUs (AMD EPYC).", "a search for a fragment's poses among spectators with the learned potential PET-MAD (189 atoms): 2,132 s on 16 vCPUs (AMD EPYC).", "r²SCAN+rVV10 single point on a slab in our DFT code, with a search for lower electronic states, 4 runs (184 to 189 atoms): 225 to 780 s each on 16 vCPUs (AMD EPYC, Intel Xeon).", "optB88-vdW single point on a slab in our DFT code, with a search for lower electronic states, 4 runs (184 to 189 atoms): 78 to 166 s each on 16 vCPUs (AMD EPYC, Intel Xeon).", "RPBE single point on a slab in our DFT code, with a search for lower electronic states, 4 runs (184 to 189 atoms): 63 to 103 s each on 16 vCPUs (AMD EPYC, Intel Xeon).", "rev-vdW-DF2 force constants of an adsorbate by finite differences in our DFT code (189 atoms): 777 s on 16 vCPUs (AMD EPYC).", "rev-vdW-DF2 relaxation with a molecule's height held in our DFT code, with the learned potential PET-MAD choosing the steps, 2 runs (189 atoms): 340 to 354 s each on 16 vCPUs (AMD EPYC, Intel Xeon)."]}